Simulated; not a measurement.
{"formula": "LaCuSe2", "space_group": "P3m1", "property": "refractive index and optical absorption", "method": {"name": "r²SCAN+rVV10 by independent particles, moved to HSE06's gap, without excitons, local fields, phonons or spin–orbit coupling", "program": "dft", "known_error": "In our tests on 54 crystals with direct gaps over 1.2 eV, it missed the refractive index measured below the gap by 3% on average, while Abbe numbers were about a quarter too high, and absorption near the edge was often only half the measured."}, "notes": ["r²SCAN+rVV10 misplaces the f levels of La, so the transitions from or to them are unreliable.", "The onsets share the error of HSE06's gap. In our tests on 80 compounds of Cu or Ag, HSE06 missed the measured gap by 0.35 eV on average, and was usually too narrow.", "The remaining notes are on the crystal's structure and ground state.", "r²SCAN+rVV10 puts Cu's and Ag's filled d levels too high, so such a compound's gap is typically 0.6 to 1.1 eV too narrow, and can close."], "values": {"refractive_index_at_long_wavelengths": 2.78, "electronic_permittivity": 7.72, "refractive_index_at_589_nm": 3.14, "birefringence_at_long_wavelengths": 0.01, "birefringence_at_589_nm": 0.002, "abbe_number": null, "onset_of_direct_absorption_at_1_per_μm_eV": 2.53, "onset_above_band_gap_eV": 0.4, "onset_of_direct_absorption_at_10_per_μm_eV": 2.75, "direct_absorption_at_589_nm_per_μm": 0, "efficiency_of_an_ideal_solar_cell_0.5_μm_thick_by_direct_absorption_percent": 9.7}, "structure": {"cell": {"a": 4.229, "c": 6.501}, "sites": [["La", "1a", 0, 0, 0], ["Cu", "1b", "1/3", "2/3", 0.3803], ["Se", "1b", "1/3", "2/3", 0.7518], ["Se", "1c", "2/3", "1/3", 0.2847]], "relaxed_in": "r²SCAN+rVV10", "starting_structure": "a calculated one from the Alexandria database"}, "ground_state": {"method": "r²SCAN+rVV10", "program": "dft", "energy_above_hull_meV_per_atom": 113, "magnetic_order": "none"}, "notes_on_the_results": {"notes": ["Every transition is moved up by 0.76 eV, which makes the least direct gap 2.51 eV, as in HSE06. The band gap in HSE06 is 2.13 eV, and without phonons nothing is absorbed between the two.", "The transition across r²SCAN+rVV10's least direct gap, at Γ, is allowed: its Kane energy 2|p|²/m is 3.51 eV, as a mean over polarisations (5.3 across c and 0.00 along c). That is summed over the 2 transitions within about 0.03 eV of the lowest.", "Some polarisation reaches 1 per μm at 2.52 eV, and at 2.68 eV all of them do, a spread of 0.16 eV. By axis, it is first reached at 2.52 eV across c and 2.68 eV along c.", "Up to 10 eV, the mean ε₂, smoothed by 0.1 eV, has peaks of 11 at 3.2 eV, 9.1 at 6.4 eV and 6.1 at 8.5 eV.", "The mean index rises by 0.5436 from 656 to 486 nm, for an Abbe number of 3.9, which doesn't count, since the crystal absorbs at or near those wavelengths.", "Sunlight (AM1.5G) offers 12.0 mA/cm² above the band gap of 2.13 eV, of which a film 500 nm thick on a mirror, with no reflection at its front, absorbs 5.8 by direct transitions. With only the radiative loss of a perfect absorber with that gap, a film's efficiency would be 9.7%. With so indirect a gap a real film also absorbs with a phonon's help, as silicon does, and could be far more efficient.", "The remaining notes are on the crystal's structure and ground state.", "The crystal lies 113 meV per atom above another structure of this formula, a measured one (COD 1532579) in space group P2_1/c."]}, "run_times": {"this_property": ["HSE06 single point with band energies (4 atoms, 144 k-points, bands at 1 k-point): 11 s on 16 vCPUs (Intel Xeon).", "r²SCAN+rVV10 single point with independent-particle optics (4 atoms, 240 k-points, 63 bands, k·p interpolation between the k-points): 42 s on 4 vCPUs (Intel Xeon).", "r²SCAN+rVV10 single point with independent-particle optics (4 atoms, 240 k-points, 1 k-point for the optics, 20 empty bands): 26 s on 4 vCPUs (Intel Xeon).", "Together these used 7.5 vCPU-minutes."]}}